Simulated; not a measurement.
{"formula": "RaEuF5", "space_group": "C2/c", "property": "refractive index and optical absorption", "method": {"name": "r²SCAN by independent particles, moved to HSE06's gap, without excitons, local fields, phonons or spin–orbit coupling", "program": "dft", "known_error": "We have no test on magnets, and in our tests on 54 other crystals with direct gaps over 1.2 eV, it missed the refractive index measured below the gap by 3% on average."}, "notes": ["Spin–orbit coupling, which is left out, splits a partly filled f shell, and may change the gap and this spectrum markedly.", "The onsets share the error of HSE06's gap. We have no test on trivalent europium, whose empty 4f level may set the gap, and in our tests on three chalcogenides of divalent europium, whose gaps start from 4f levels, HSE06 was 1 to 1.5 eV narrower than the measured gap.", "Coordinates of k are in the reciprocal axes of the conventional cell.", "The remaining notes are on the crystal's structure and ground state.", "Nearly all the compounds of Ra from which the hull is built are copies of like elements' compounds, so a missing competing phase is likelier than usual.", "r²SCAN puts Eu's filled 4f levels too high, which narrows the gap of a compound of divalent Eu or closes it, and its volume can be 5% too small. It also binds trivalent Eu too weakly, by about 0.6 eV for each Eu atom beyond its usual error, in our test against measurement.", "Beside the open 4f shell of trivalent Ce, Eu or Yb, the gap in r²SCAN usually opens at the 4f levels, and was 4 to 8 times too narrow in our tests on five oxides.", "With spin–orbit coupling a gap in r²SCAN is usually too narrow, so it needn't be nearer the real one than the gap without.", "r²SCAN can choose the wrong magnetic order, or give one to a crystal that really has none."], "caution": "Some of these results are doubtful; see the notes after them.", "structure": {"cell": {"a": 4.531, "b": 16.647, "c": 6.057, "beta": 92.57}, "sites": [["Ra", "4e", 0, 0.1726, 0.25], ["Eu", "4e", 0, 0.4271, 0.25], ["F", "4e", 0, 0.885, 0.25], ["F", "8f", 0.0142, 0.3167, 0.0147], ["F", "8f", 0.2213, 0.4644, 0.5933]], "relaxed_in": "r²SCAN", "starting_structure": "a guess, made by putting other elements into another crystal's structure, with its cell estimated from like compounds, by learned potentials and a fit to DFT's volumes"}, "values": {"refractive_index_at_long_wavelengths": 1.51, "electronic_permittivity": 2.29, "refractive_index_at_589_nm": 1.52, "refractive_index_at_589_nm_by_polarisation": {"at 41° from a": 1.51, "at 44° from c": 1.52, "along b": 1.53}, "birefringence_at_long_wavelengths": 0.016, "birefringence_at_589_nm": 0.016, "abbe_number": 110, "onset_of_direct_absorption_at_1_per_μm_eV": 5.27, "onset_above_band_gap_eV": 0.01, "onset_of_direct_absorption_at_10_per_μm_eV": 6.71, "direct_absorption_at_589_nm_per_μm": 0, "efficiency_of_an_ideal_solar_cell_0.5_μm_thick_by_direct_absorption_percent": 0.0}, "ground_state": {"method": "r²SCAN", "program": "dft", "energy_above_hull_meV_per_atom": 0, "magnetic_order": "antiferromagnetic", "kind_of_order_is_decided_in_this_method": false}, "notes_on_the_results": {"notes": ["Every transition is moved up by 4.25 eV, which makes the least direct gap 5.27 eV, as in HSE06. That is also its band gap, to within 0.02 eV.", "The transition across r²SCAN's least direct gap, at a point near k = (0.22, 1, 0.27), is forbidden or nearly so: its Kane energy 2|p|²/m is under 0.01 eV. No transition at that point up to 3.0 eV higher has a mean Kane energy of 1 eV.", "Some polarisation reaches 1 per μm at 5.27 eV, and each has done so by 6.17 eV. But they don't all reach it at once until 6.67 eV.", "Up to 12 eV, the mean ε₂, smoothed by 0.1 eV, has a peak of 0.44 at 6.8 eV.", "The shift exceeds the gap that it corrects, so the strength of the absorption near the edge is uncertain. Where that absorption is strong, the index is uncertain too, even at long wavelengths. In a magnet one shift for all transitions is crude, and those within an ion's own shell, which colour many such crystals, are missing. r²SCAN misplaces the f levels of Eu, so the transitions from or to them are unreliable.", "The remaining notes are on the crystal's structure and ground state.", "Its Eu has a moment of about 6 μB, which marks it as trivalent, or nearly so. The real trivalent ion has no moment in its ground state, since its orbital moment, which is left out here, cancels its spin. r²SCAN also puts its one empty majority-spin 4f level at or just above the Fermi level, which closes any real gap or makes it far too narrow.", "The magnetic order is undecided, since the lowest states are too close to rank with confidence.", "The gap depends on the order: in r²SCAN and on the same k-points, another state, with a net moment of 6.0 μB per formula unit, has a gap that is 0.07 eV narrower."]}, "run_times": {"this_property": ["HSE06 single point with band energies (14 atoms, 36 k-points, bands at 5 k-points, spin-polarised): 69 s on 32 vCPUs (Intel Xeon).", "r²SCAN single point with independent-particle optics, 2 runs (14 atoms, 162 k-points, spin-polarised): 86 s (1 k-point for the optics, 54 empty bands) and 8.4 min (81 empty bands, k·p interpolation between the k-points) on 16 vCPUs (AMD EPYC).", "Together these used 3.2 vCPU-hours."]}}